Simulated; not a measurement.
{"formula": "La5Ga2Al", "space_group": "I4/mcm", "property": "Bader charges", "method": {"name": "r²SCAN, with Bader's analysis of the density", "program": "our DFT code", "known_error": "In our tests on over 100 crystals, our DFT code's and VASP's mean charges of an element differed by 0.01 e in the median, and by about 0.3 e at most, in perchlorates, where our DFT code's match a calculation with all the electrons."}, "notes": ["Sites are numbered by element in the order of the structure's list, and are given only where an element's atoms differ by 0.05 e or more.", "A Bader charge is not an oxidation state: in a salt it's usually smaller, and in an alloy it also counts how the atoms share the space.", "Our own script averages the atoms' charges, and gives any maximum of the density on a bond between two like atoms of a non-metal or metalloid to those atoms.", "Electrons between the atoms, as in an electride, count as an atom's unless the density has a maximum there."], "caution": "The crystal's structure or ground state is in some doubt; see the notes after the results.", "structure": {"cell": {"a": 8.162, "c": 14.659}, "sites": [["La", "4c", 0, 0, 0], ["La", "16l", 0.1766, 0.6766, 0.1494], ["Ga", "8h", 0.3862, 0.8862, 0], ["Al", "4a", 0, 0, 0.25]], "relaxed_in": "r²SCAN", "starting_structure": "a calculated one from the Alexandria database"}, "values": {"mean_charges_e": {"La": 0.98, "Ga": -1.52, "Al": -1.84}, "charges_of_unlike_sites_e": {"La1": 1.08, "La2": 0.95}, "mean_basin_volumes_Å3": {"La": 28.9, "Ga": 31.0, "Al": 37.6}}, "ground_state": {"method": "r²SCAN", "program": "our DFT code", "energy_above_hull_meV_per_atom": 25, "magnetic_order": "ferromagnetic", "kind_of_order_is_decided_in_this_method": false}, "notes_on_the_results": {"notes": ["The remaining notes are on the crystal's structure and ground state.", "DFT often gives a metal weak moments that the real one lacks, so this one's may not be real."]}, "run_times": {"this_property": ["Our DFT code, r²SCAN single point with Bader charges, 2 runs (16 atoms, 200 k-points, spin-polarised): 50 to 68 s each on 16 vCPUs (AMD EPYC)."]}}